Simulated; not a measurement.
{"formula": "Ba2FeWO6", "space_group": "R-3m", "property": "altermagnetism and spin splitting", "method": {"name": "r²SCAN+U (U = 2.5 eV on Fe and 3 eV on W)", "program": "dft", "known_error": "Its classing of a given order agreed with a second analysis for all 137 antiferromagnets in our tests, so it is as sure as the calculated order and structure."}, "notes": ["The values leave out spin–orbit coupling.", "The remaining notes are on the crystal's structure and ground state.", "In our tests on oxides, the gap in r²SCAN with a U missed measured ones by 0.5 eV on average, and was about as often too wide as too narrow.", "r²SCAN+U can choose the wrong magnetic order, or give one to a crystal that really has none."], "values": {"is_altermagnet": false, "largest_spin_moment_within_a_sphere_μB": 3.46}, "measured": ["Measured on Ba2FeWO6 (I4/m): ordered moment 3.49 μB (for Fe, 10 K, neutron powder diffraction)."], "structure": {"cell": {"a": 5.86, "c": 28.261}, "sites": [["Ba", "6c", 0, 0, 0.1287], ["Ba", "6c", 0, 0, 0.283], ["Fe", "6c", 0, 0, 0.4063], ["W", "3a", 0, 0, 0], ["W", "3b", 0, 0, 0.5], ["O", "18h", 0.1555, 0.8445, 0.0389], ["O", "18h", 0.1554, 0.8446, 0.4602]], "relaxed_in": "r²SCAN+U (U = 2.5 eV on Fe and 3 eV on W)", "starting_structure": "a calculated one from the Alexandria database"}, "ground_state": {"method": "r²SCAN+U", "program": "dft", "energy_above_hull_meV_per_atom": 41, "magnetic_order": "antiferromagnetic"}, "notes_on_the_results": {"notes": ["In the calculated order, spins are opposed in all of the Fe–Fe pairs at 5.30 Å and in 1/3 at 5.33 Å. The real crystal's pattern can be another.", "It isn't an altermagnet, since a translation takes one spin's atoms to the other's, which makes the two spins' bands the same at every k-point. None of the orders that were searched is one.", "The remaining notes are on the crystal's structure and ground state.", "The crystal lies 41 meV per atom above another structure of this formula, one from the Materials Project in space group C2/c."]}}